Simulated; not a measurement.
{"subject": "Diffusion of one Nb adatom on Ir(110)", "series": ["Adatoms on Ir(110), in which the adatom changes", "Nb adatoms on metals' fcc (110) faces, in which the substrate's metal changes"], "substrate": "The cell has Ir₈₄ and one adatom, in 10.83 × 11.49 Å at 90°, and is 23.6 Å high. It was cut from the fcc crystal (a = 3.830 Å in PBEsol), with close-packed rows along x, and its lowest 36 atoms are held. The clean slab was relaxed in each semilocal method, also from one random shake, which found nothing lower by over 0.02 eV. No other reconstruction was tried, whatever the real face does.", "method": {"PBEsol": "Plane-wave PAW in the DFT code, with a cutoff of 420 eV (the middle of a smooth one), 3 × 3 k-points centred on Γ, Gaussian smearing of 0.15 eV extrapolated to zero, and a dipole correction. Sites and saddles were run without spin, unless a test of each found a lower magnetic state. Each site and saddle is converged to 0.03 eV/Å on DFT's own forces, and each saddle's DFT curvature along its path is negative or nearly zero, unless a doubt says otherwise. Forces had an SCF tolerance of 1e-6 eV an atom, which is looser than the default. Each energy had the default, and the program's search for lower electronic states. In a magnetic slab that search keeps the order of the slab's moments.", "r²SCAN+rVV10": "Converged in the same way at its own lattice constant (+0.1%), with a cutoff of 570 eV. Its points began at PBEsol's, and it had no search of its own for other sites or paths.", "RPBE": "Converged in the same way at its own lattice constant (+1.5%), with a cutoff of 420 eV. Its points began at PBEsol's, and it had no search of its own for other sites or paths.", "search": "The learned potential PET-MAD-S v1.6.0, corrected to this case's 28 PBEsol points, proposed the structures. From 9 unlike places it found 1 site and traced 2 paths between sites, and 2 exchanges with one surface atom, of which DFT followed the lowest if it came within about 0.6 eV of the hops. Every energy here is DFT's, but which sites a saddle joins, and the stability of each point in other directions, rest on that corrected potential.", "left_out": "The energies have no zero-point or thermal part, and no spin–orbit coupling. The cell is neutral, and the surface has no defects but those named."}, "known_errors": ["Against 87 measured barriers on flat faces, mostly of metals, r²SCAN+rVV10's median error is 26% (0.08 eV), more often too high than too low, which misses our mark of 20%. Between cases that share an adatom or a substrate and differ by over 0.1 eV, it has the right order in 169 of 186 pairs, with a mean error of 47% of the mean difference. The measurements have errors too, and those of different laboratories sometimes differ severalfold. On the 67 that all three have, the median errors are 25% in r²SCAN+rVV10, 26% in PBEsol and 19% in RPBE.", "Against 26 measured adsorption energies of metal atoms, nearly all on metals, r²SCAN+rVV10's median error is 26% (0.53 eV; always guessing the measured median gives 15%), and it binds too strongly in 21. That misses our mark of 10%.", "A harder search from other starts, begun on another potential, was made for 24 random cases of this sort. It changed none of 31 barriers by over 0.03 eV, and 2 more had a value in only one of the searches. Rearranged structures are only met by chance, and it met one over 0.1 eV below the usual search's lowest in 1 of those cases. In one its lowest site was 1.6 eV (20%) higher.", "In 15 random cases on flat metals, two more layers with a finer k-mesh and more vacuum changed barriers by a mean of 0.01 eV (2% of their mean size) and at most 0.03 eV, and adsorption energies by a mean of 0.04 eV (1% or less of their mean size) and at most 0.14 eV. In 1 case the larger cell gave no barrier. In one more the two cells' lowest sites were unlike structures, 2.8 eV apart.", "In 11 random cases on flat metals, a wider cell changed barriers by a mean of 0.01 eV (3% of their mean size) and at most 0.07 eV, and adsorption energies by a mean of 0.04 eV (1% of their mean size) and at most 0.11 eV. In one more the two cells' lowest sites were unlike structures, 1.1 eV apart."], "meanings": "An adsorption energy is from the clean slab and the free atom, and is negative where the atom binds. A barrier for hopping is the highest saddle on the lowest route that was found from the adatom's lowest site to a copy of it, less that site's energy. A structure counts as rearranged, and not as a site, if an atom of the slab has left its place, or if the adatom lies over 2 Å below where it would touch the slab from above (by covalent radii). In an exchange the adatom takes a surface atom's place, and that atom becomes the adatom. Its barrier also counts from the lowest site.", "doubts": ["Some of these results are doubtful; see the notes after them."], "energies_eV": {"barrier for hopping, in the easiest direction": {"PBEsol": 0.741, "r²SCAN+rVV10": 0.765, "RPBE": 0.684}, "barrier for hopping, in any other direction": {"PBEsol": 1.955, "r²SCAN+rVV10": 1.94, "RPBE": 1.698}, "barrier for exchange with a surface atom": {"PBEsol": 0.925, "r²SCAN+rVV10": 0.895, "RPBE": 0.817}, "adsorption energy": {"PBEsol": -8.805, "r²SCAN+rVV10": -8.037, "RPBE": -7.396}}, "agreement_between_methods": ["The barrier for hopping spans 0.081 eV among these 3 methods, or 11% of their mean size.", "The adsorption energy spans 1.409 eV among these 3 methods, or 17% of their mean size.", "Of the easiest hop and exchange, the easiest hop is lower in PBEsol, r²SCAN+rVV10 and RPBE.", "They agree on the sign of each energy that more than one of them gives."], "rates_per_second": {"about": "At 25, 100, 250 and 400 °C, for crossing one copy of that saddle from the site that its barrier counts from, by transition-state theory with no tunnelling or recrossing. Every method takes PBEsol's prefactors, which treat the adatom alone, on a held slab, as a quantum harmonic oscillator. The prefactors haven't been checked against measurements, and an error of 0.1 eV in a barrier changes a rate 49-fold at 25 °C and 5.6-fold at 400 °C.", "hopping, in the easiest direction": {"prefactor": "1.9e12, 1.9e12, 1.9e12, 1.9e12 (from vibrations of 2.7, 3.7 and 7.2 THz at the site, and 5.9 and 6.4 THz across the saddle)", "PBEsol": "5.6e-1, 1.8e2, 1.4e5, 5.3e6", "r²SCAN+rVV10": "2.2e-1, 8.7e1, 8.0e4, 3.5e6", "RPBE": "5.1e0, 1.1e3, 4.8e5, 1.4e7", "fastest_over_slowest": "23, 12, 6, 4"}, "hopping, in any other direction": {"prefactor": "1.7e12, 1.7e12, 1.7e12, 1.7e12 (from vibrations of 2.7, 3.7 and 7.2 THz at the site, and 5.2 and 8.0 THz across the saddle)", "PBEsol": "1.5e-21, 6.7e-15, 2.5e-7, 3.9e-3", "r²SCAN+rVV10": "2.7e-21, 1.1e-14, 3.5e-7, 5.1e-3", "RPBE": "3.3e-17, 2.0e-11, 7.5e-5, 3.3e-1", "fastest_over_slowest": "2.2e4, 3.0e3, 3.0e2, 84"}, "exchange with a surface atom": {"prefactor": "1.9e12, 1.9e12, 1.9e12, 1.9e12 (assumed to be that for hopping in the easiest direction, so these rates may be tenfold off or more)", "PBEsol": "4.3e-4, 6.0e-1, 2.3e3, 2.2e5", "r²SCAN+rVV10": "1.4e-3, 1.5e0, 4.5e3, 3.7e5", "RPBE": "2.9e-2, 1.7e1, 2.5e4, 1.4e6", "fastest_over_slowest": "67, 29, 11, 6.4"}}, "routes_in_PBEsol": {"barrier for hopping, in the easiest direction": "The route runs along the close-packed rows. On the corrected potential the route has 1 move, of 2.7 Å, and advances by (-2.7, 0.0) Å.", "barrier for hopping, in any other direction": "The route runs across the close-packed rows. On the corrected potential the route has 1 move, of 3.8 Å, and advances by (0.0, 3.8) Å.", "barrier for exchange with a surface atom": "On the corrected potential the Ir atom that is pushed out ends 4.7 Å from where the adatom was, across the close-packed rows."}, "sites_and_saddles_in_PBEsol": {"lowest site": {"place": "a hollow of the trough", "nearest_neighbours_A": "1 Ir at 2.51, 4 Ir at 2.62", "height_over_the_clean_slab's_outermost_atom_A": 1.29, "most_displaced_atom_of_the_slab": "Ir, by 0.08 Å", "adatom's_Bader_charge_e": 1.16, "adatom's_Hirshfeld_moment_muB": 0.0, "change_in_the_work_function_eV": -0.51, "atoms_around_the_adatom_A": "Nb 0.00 0.00 0.00; Ir 0.00 0.00 -2.51; Ir -1.36 -1.87 -1.23; Ir -1.36 1.87 -1.23; Ir 1.36 -1.87 -1.23; Ir 1.36 1.87 -1.23; Ir -2.73 0.00 -2.48; Ir 2.73 0.00 -2.47"}, "saddle of the hop in the easiest direction": {"energy_over_the_lowest_site_eV": 0.741, "place": "a long bridge, in the trough", "nearest_neighbours_A": "2 Ir at 2.39, 2 Ir at 2.68", "height_over_the_clean_slab's_outermost_atom_A": 1.22, "most_displaced_atom_of_the_slab": "Ir, by 0.15 Å", "adatom's_Bader_charge_e": 1.15, "adatom's_Hirshfeld_moment_muB": 0.0, "change_in_the_work_function_eV": -0.57, "adatom's_rough_share_of_the_motion_along_the_path": 0.96, "atoms_around_the_adatom_A": "Nb 0.00 0.00 0.00; Ir 0.00 -2.07 -1.21; Ir 0.00 2.07 -1.20; Ir 1.36 0.00 -2.31; Ir -1.36 0.00 -2.31; Ir -2.72 1.94 -1.17; Ir -2.72 -1.94 -1.17; Ir 2.73 -1.94 -1.17; Ir 2.72 1.94 -1.17"}, "saddle of the hop in another direction": {"energy_over_the_lowest_site_eV": 1.955, "place": "a short bridge, on a row", "nearest_neighbours_A": "2 Ir at 2.29", "height_over_the_clean_slab's_outermost_atom_A": 1.81, "most_displaced_atom_of_the_slab": "Ir, by 0.13 Å", "adatom's_Bader_charge_e": 0.96, "adatom's_Hirshfeld_moment_muB": 0.0, "change_in_the_work_function_eV": -0.86, "adatom's_rough_share_of_the_motion_along_the_path": 0.99, "atoms_around_the_adatom_A": "Nb 0.00 0.00 0.00; Ir -1.47 0.01 -1.75; Ir 1.47 0.01 -1.75; Ir 0.00 -1.90 -2.98; Ir 0.00 1.91 -2.98; Ir -1.35 -3.83 -1.80; Ir 1.35 -3.83 -1.80; Ir -1.35 3.85 -1.80; Ir 1.35 3.85 -1.80; Ir 4.08 0.01 -1.81; Ir -4.09 0.01 -1.81; Ir 2.72 -1.93 -2.99; Ir -2.72 -1.93 -2.99; Ir 2.72 1.94 -2.98; Ir -2.72 1.94 -2.98"}, "saddle of the exchange": {"energy_over_the_lowest_site_eV": 0.925, "nearest_neighbours_A": "1 Ir at 2.36, 1 Ir at 2.54, 2 Ir at 2.56", "height_over_the_clean_slab's_outermost_atom_A": 0.91, "most_displaced_atom_of_the_slab": "Ir, by 0.97 Å, with its neighbours 1 Nb at 2.36, 2 Ir at 2.54 Å", "adatom's_Bader_charge_e": 1.22, "adatom's_Hirshfeld_moment_muB": 0.0, "change_in_the_work_function_eV": -0.23, "adatom's_rough_share_of_the_motion_along_the_path": 0.2, "atoms_around_the_adatom_A": "Nb 0.00 0.00 0.00; Ir 0.00 -2.33 -0.39; Ir 0.00 2.38 -0.88; Ir -1.37 0.40 -2.12; Ir 1.37 0.40 -2.12; Ir -2.61 -1.53 -0.86; Ir 2.61 -1.53 -0.86; Ir -2.71 2.32 -0.88; Ir 2.71 2.32 -0.88; Ir 0.00 -1.52 -3.49"}, "end of the exchange": {"nearest_neighbours_A": "1 Ir at 2.58, 1 Ir at 2.61, 1 Ir at 2.68, 3 Ir at 2.71, 1 Ir at 2.73, 1 Ir at 2.83", "height_over_the_clean_slab's_outermost_atom_A": 0.16, "most_displaced_atom_of_the_slab": "Ir, by 2.68 Å, with its neighbours 1 Ir at 2.54, 1 Nb at 2.58, 1 Ir at 2.59, 1 Ir at 2.65, 1 Ir at 2.68 Å", "place": "in the place of the atom that it pushed out", "adatom's_Bader_charge_e": 1.4, "adatom's_Hirshfeld_moment_muB": 0.0, "change_in_the_work_function_eV": -0.16, "atoms_around_the_adatom_A": "Nb 0.00 0.00 0.00; Ir 1.47 -1.79 1.13; Ir -1.33 -1.80 -1.33; Ir 1.39 -1.81 -1.40; Ir -1.31 1.98 -1.31; Ir 1.40 1.95 -1.28; Ir 0.04 0.09 -2.71; Ir -2.72 0.09 -0.16; Ir 2.83 0.04 -0.11; Ir 0.05 -3.69 -0.10; Ir -2.67 0.09 -2.76; Ir 2.76 0.09 -2.76; Ir 0.05 3.91 -0.16"}}, "clean_surface": {"work_function_eV": {"PBEsol": 5.07, "r²SCAN+rVV10": 5.05, "RPBE": 4.83}, "top_layer's_d_band_centre_from_the_Fermi_level_eV": {"PBEsol": {"Ir": -2.09}}, "largest_Hirshfeld_moment_of_an_atom_muB": {"PBEsol": 0.0, "r²SCAN+rVV10": 0.41, "RPBE": 0.0}}, "free_atom": {"moment_muB": {"PBEsol": 5.0, "r²SCAN+rVV10": 5.0, "RPBE": 5.0}, "has_fractional_occupations_in": ["PBEsol"]}, "notes_on_the_results": {"doubts": ["For the lowest site, saddle of the hop in the easiest direction, saddle of the hop in another direction, saddle of the exchange and clean slab, the program warned in r²SCAN+rVV10 that it couldn't confirm the electronic state as the lowest.", "The clean slab is magnetic in r²SCAN+rVV10 (up to 0.41 μB on an atom), but not in PBEsol and RPBE. That magnetism may be an error of the functional, which its values then carry."]}, "run_times": ["r²SCAN+rVV10 relaxation of a bulk metal in the DFT code (1 atoms): 12 s on 8 vCPUs (AMD EPYC).", "r²SCAN+rVV10 relaxation of a clean slab (84 atoms): 2,723 s on 16 vCPUs (AMD EPYC).", "PBEsol relaxation of a bulk metal in the DFT code (1 atoms): 8 s on 8 vCPUs (AMD EPYC).", "PBEsol relaxation of a clean slab, 2 runs (84 atoms): 101 to 340 s each on 16 vCPUs (AMD EPYC).", "search for sites and paths on the learned potential PET-MAD-S v1.6.0 (85 atoms): 292 s on 8 vCPUs (AMD EPYC).", "PBEsol single points that steer the search in the DFT code, 5 runs (85 atoms): 9 to 22 s each on one H100.", "search for sites and paths on the learned potential PET-MAD-S v1.6.0, corrected to the DFT points so far, 3 runs (85 atoms): 255 to 757 s each on 8 vCPUs (AMD EPYC, Intel Xeon).", "PBEsol points that settle a minimum, and its search for lower states, in the DFT code, 2 runs (85 atoms): 32 to 45 s each on one H100.", "PBEsol points that settle a saddle, and its search for lower states, in the DFT code, 4 runs (85 atoms): 39 to 75 s each on one H100.", "PBEsol single point of a clean slab, with the search for lower states, in the DFT code (84 atoms): 331 s on 16 vCPUs (AMD EPYC).", "PBEsol states of a free atom in the DFT code (1 atoms): 28 s on 8 vCPUs (AMD EPYC).", "PBEsol single points for the adatom's vibrations in the DFT code, 3 runs (85 atoms): 20 to 23 s each on one H100.", "r²SCAN+rVV10 single point of a clean slab, with the search for lower states, in the DFT code (84 atoms): 2,561 s on 16 vCPUs (AMD EPYC).", "r²SCAN+rVV10 states of a free atom in the DFT code (1 atoms): 95 s on 8 vCPUs (AMD EPYC).", "r²SCAN+rVV10 points that settle a minimum, and its search for lower states, in the DFT code (85 atoms): 123 s on one H100.", "r²SCAN+rVV10 points that settle a saddle, and its search for lower states, in the DFT code, 4 runs (85 atoms): 132 to 208 s each on one H100.", "RPBE relaxation of a bulk metal in the DFT code (1 atoms): 9 s on 8 vCPUs (AMD EPYC).", "RPBE relaxation of a clean slab, 2 runs (84 atoms): 121 to 388 s each on 16 vCPUs (AMD EPYC).", "RPBE single point of a clean slab, with the search for lower states, in the DFT code (84 atoms): 353 s on 16 vCPUs (AMD EPYC).", "RPBE states of a free atom in the DFT code (1 atoms): 17 s on 8 vCPUs (AMD EPYC).", "RPBE points that settle a minimum, and its search for lower states, in the DFT code (85 atoms): 39 s on one H100.", "RPBE points that settle a saddle, and its search for lower states, in the DFT code, 4 runs (85 atoms): 38 to 61 s each on one H100."]}